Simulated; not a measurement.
{"formula": "Ti2CrPtN", "space_group": "P4/mmm", "property": "electric field gradients and quadrupole couplings", "method": {"name": "r²SCAN", "program": "dft", "known_error": "In our tests on 74 crystals, none a known magnet or with a U, 83 quadrupole couplings lay typically 10% from the measured ones, but small ones can be far off, and in four salts with nearly degenerate d orbitals Fe's Mössbauer splittings were mostly 1.6 to 3 times too large."}, "notes": ["The gradients are for atoms at rest. Vzz is the tensor's principal value of largest size. A coupling is the size of eQVzz/h, for the isotope's tabulated quadrupole moment Q (Stone, IAEA, INDC(NDS)-0833, 2021).", "Spin–orbit coupling is left out, which can move the gradients at and beside Pt. In our tests it moved some heavy elements' by next to nothing, and Bi's in Bi₂Se₃ by over half.", "The remaining notes are on the crystal's structure and ground state.", "r²SCAN can give a metal moments that are too large, or that the real one lacks, and can choose the wrong order.", "r²SCAN puts the magnetic metals Cr, Fe and Co too low in energy beside many of their compounds, so this crystal's energy above the hull may be too high."], "caution": "Some of these results are doubtful; see the notes after them.", "structure": {"cell": {"a": 4.088, "c": 3.918}, "sites": [["Ti", "2e", 0, 0.5, 0.5], ["Cr", "1a", 0, 0, 0], ["Pt", "1c", 0.5, 0.5, 0], ["N", "1b", 0, 0, 0.5]], "relaxed_in": "r²SCAN", "starting_structure": "a calculated one from the Alexandria database"}, "values": {"sites": {"Ti": {"Vzz_1e21_V_per_m2": -7.73, "asymmetry": 0.24, "isotope": "49Ti", "quadrupole_coupling_size_MHz": 46.2, "highest_NQR_line_MHz": 9.84}, "Cr": {"Vzz_1e21_V_per_m2": -4.68, "asymmetry": 0.13, "isotope": "53Cr", "quadrupole_coupling_size_MHz": 17.0, "highest_NQR_line_MHz": 8.52}, "Pt": {"Vzz_1e21_V_per_m2": null}, "N": {"Vzz_1e21_V_per_m2": 1.36, "asymmetry": 0.25, "Vzz_axis": "along c (towards a neighbouring Cr)", "isotope": "14N", "quadrupole_coupling_size_MHz": 0.671, "highest_NQR_line_MHz": 0.544}}}, "ground_state": {"method": "r²SCAN", "program": "dft", "energy_above_hull_meV_per_atom": 61, "magnetic_order": "antiferromagnetic"}, "notes_on_the_results": {"notes": ["In 10²¹ V/m², Vzz comes out as −4.28 (asymmetry 0.58) at Pt. That isn't given as a value, since it's what is left of large parts that cancel, on which our codes have disagreed.", "By Löwdin's projections, N's p orbital along the axis of Vzz holds 1.42 electrons, and the two across it 1.45 each on average. These counts move charge from anions to cations, so they compare only between sites with like neighbours, and to about 0.03 electron. In our tests an imbalance of under 0.2 electron followed the gradient poorly.", "At Ti and Cr, a coarser mesh of k-points may change the gradient by up to a quarter, or by 0.04 × 10²¹ V/m² where it is small.", "The gradients are those of the magnetic state, whose order, uneven filling of the orbitals or slight distortion can give a site a gradient or an asymmetry that the structure's symmetry forbids. Where it makes a site's atoms differ, the largest is given. Vzz runs from −7.73 to −6.63 at Ti. An NQR line leaves out the hyperfine field of that order, which would split it.", "The remaining notes are on the crystal's structure and ground state.", "In its magnetic order, a distortion strains the crystal by up to 0.4%, which is averaged out in the structure that is given."]}, "run_times": {"this_property": ["r²SCAN single point with electric field gradients, 2 runs (10 atoms, spin-polarised): 38 s (1,440 k-points) and 68 s (3,072 k-points) on 16 vCPUs (AMD EPYC).", "r²SCAN single point (10 atoms, 700 k-points, spin-polarised): 32 s on 16 vCPUs (AMD EPYC).", "Together these used 37 vCPU-minutes."]}}